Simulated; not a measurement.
{"formula": "Sc6Si2PSe3", "space_group": "C2/m", "property": "electric field gradients and quadrupole couplings", "method": {"name": "r²SCAN", "program": "dft", "known_error": "In our tests on 74 crystals, 83 quadrupole couplings of various elements lay typically 10% from the measured ones, and within 25% four times in five, though small ones can be far off."}, "notes": ["The gradients are for atoms at rest. Vzz is the tensor's principal value of largest size. A coupling is the size of eQVzz/h, for the isotope's tabulated quadrupole moment Q (Stone, IAEA, INDC(NDS)-0833, 2021). A site's number counts its element's sites in the structure's order."], "caution": "Some of these results are doubtful; see the notes after them.", "structure": {"cell": {"a": 16.878, "b": 3.836, "c": 7.761, "beta": 104.14}, "sites": [["Sc", "4i", 0.162, 0, 0.0925], ["Sc", "4i", 0.1689, 0, 0.5758], ["Sc", "4i", 0.495, 0, 0.7618], ["Si", "4i", 0.3332, 0, 0.6664], ["P", "2a", 0, 0, 0], ["Se", "2c", 0, 0, 0.5], ["Se", "4i", 0.3344, 0, 0.1651]], "relaxed_in": "r²SCAN", "starting_structure": "a calculated one from the Alexandria database"}, "values": {"sites": {"Sc1": {"Vzz_1e21_V_per_m2": 1.15, "asymmetry": 0.23, "Vzz_axis": "along its bonds to P and Se", "isotope": "45Sc", "quadrupole_coupling_size_MHz": 6.11, "highest_NQR_line_MHz": 1.3}, "Sc2": {"Vzz_1e21_V_per_m2": 0.25, "asymmetry": 0.08, "Vzz_axis": "at 55° to its shortest bond (to Si)", "isotope": "45Sc", "quadrupole_coupling_size_MHz": 1.33, "highest_NQR_line_MHz": 0.285}, "Sc3": {"Vzz_1e21_V_per_m2": -1.18, "asymmetry": 0.16, "Vzz_axis": "along its bonds to Se and Si", "isotope": "45Sc", "quadrupole_coupling_size_MHz": 6.3, "highest_NQR_line_MHz": 1.35}, "Si": {"Vzz_1e21_V_per_m2": -0.37, "asymmetry": 0.44}, "P": {"Vzz_1e21_V_per_m2": -0.24, "asymmetry": 0.37}, "Se1": {"Vzz_1e21_V_per_m2": -1.45, "asymmetry": 0.86}, "Se2": {"Vzz_1e21_V_per_m2": 0.8, "asymmetry": 0.43}}}, "ground_state": {"method": "r²SCAN", "program": "dft", "energy_above_hull_meV_per_atom": 30, "magnetic_order": "none"}, "notes_on_the_results": {"notes": ["At Si, P, Se1 and Se2, a coarser mesh of k-points may change the gradient by up to a quarter, or by 0.04 × 10²¹ V/m² where it is small.", "Where the asymmetry is near 1, Vzz's sign and axis say little."]}, "run_times": {"this_property": ["r²SCAN single point with electric field gradients, 2 runs (12 atoms): 13 s (392 k-points) and 19 s (864 k-points) on 16 vCPUs (AMD EPYC)."]}}